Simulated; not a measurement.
{"step": "Al(CH3)2Cl* → Al(CH3)2* + Cl*", "covered_by": "F*, 12 in the cell, or 11.9 a nm²", "face": "RhAl(110)", "about": "Part of a network of reactions for the thermal atomic layer deposition of RhAl on itself. The slab was cut from the crystal at rev-vdW-DF2's lattice (a = 2.990 Å), and is 6.4 Å thick, with its lowest 50% of atoms held and Al and Rh outermost. In rev-vdW-DF2 it had the lowest surface energy of 8 endings of 5 low-index faces that aren't polar, each in its smallest cell, at chemical potentials midway between those of the film's equilibria with its two neighbouring solids. In rev-vdW-DF2's tests of this slab with Cl, CO and an adatom, a finer k-mesh than the energies' moved an energy of adsorption by up to 0.04 eV (2.3%), a wider cell (where the site was the same) by 0.009 eV (0.5%), and more held layers by 0.06 eV (3.7%), where the percentages are of those energies' mean size.", "method": "Plane-wave PAW DFT in our DFT code. rev-vdW-DF2 made the structures and vibrations, from starts that learned potentials proposed, and r²SCAN+rVV10, optB88-vdW and RPBE are single points on those structures. optB88-vdW is close kin to rev-vdW-DF2, so their agreement shows little. RPBE has no dispersion, so it binds large fragments too weakly, to the slab and to each other. A star marks what is adsorbed. Energies are electronic, with no zero-point energy unless they say so. PET-MAD ran with D3 dispersion. The slab is Al32Rh32, with its lowest 32 atoms held, in a cell of 1.01 nm² by 25 Å, with a dipole correction. Its k-mesh is 2×2 shifted for structures and 3×3 for energies, which are extrapolated from a Gaussian smearing of 0.2 eV. Each energy had a search for lower electronic states. rev-vdW-DF2's also tested for a magnet, and the other methods have spin only where it found one. In a bond or a structure the slab's atoms are marked (s) and the layer's (l), and z is from the slab's highest atom under the layer alone. Atoms count as bonded within 1.22 times the sum of their covalent radii plus 0.1 Å, and hollows of different stacking aren't told apart. Wavenumbers are with the slab held still, so by the reduced mass the stretch of a bond to one of its atoms is too low, by up to about half where that atom is much the lighter. The layer is held still too, so the stretch of a heavy atom's bond to one of its light atoms can be several times too low. The layer's copies are spectators, and whatever the equation names is added to them. Every structure has that same count, which stay whole on the slab but are arranged anew, and its energy is taken against the layer alone, as its own search arranged it, which needn't be the lowest way. What is added can squeeze the spectators into the rest of a small cell, which can cost more than on a wide face at this coverage. Only a metal atom that is added, bare or in a complex, may bond to spectators, and not if one of its ligands is their like. Any other bond to one counts as another species, and so as another step. Whether such a layer would form, or last at a process's temperature, isn't tested here. Each reactant and product is at its lowest found, in a cell of its own with the whole layer. But Al(CH3)2Cl* was sought by landing the free molecule, so a lower form may lie behind a barrier. A path may pass through such a form, and the values still count from the given one.", "the_layer_alone_in_rev-vdW-DF2": {"copies_by_their_bonds": {"F to 2 Al": 6, "F to 1 Al and 1 Rh": 4, "F to 1 Al": 2}, "it_rebuilds_the_face": "It moves atoms of the slab by up to about 1.8 Å."}, "search": "The learned potential PET-MAD began 18 scans and 40 guesses with the bonds half made, tried tops in 80 further arrangements of the spectators, and refined the lowest. DFT tried 4 of its lowest paths, and a lower one may exist. Moves between sites, of the spectators too, are taken to be faster than the step.", "known_errors": ["Against 15 barriers of small molecules on Ru, Rh, Ir and NiAl, derived from measurements (three are those of functionals that match molecular beams, one of them RPBE), the mean absolute error was 0.41 eV (46% of the mean size) in rev-vdW-DF2, 0.50 (55%) in r²SCAN+rVV10, 0.35 (39%) in optB88-vdW and 0.16 (18%) in RPBE. On average rev-vdW-DF2 put the 7 from the gas 0.56 eV (77%) too low, the 5 splittings on the surface 0.29 eV (31%) too low and the 3 recombinations 0.28 eV (22%) too high. In rev-vdW-DF2, 29 differences between them of over 0.2 eV (0.87 on average) were 58% off, and 86% had the right sign. So rev-vdW-DF2 missed our pass mark (0.2 eV and 25%, with differences under 50% off and 85% right in sign). RPBE met it. Trends between faces are barely tested. No measured case had a halogen, a precursor or a large ligand, or was on Mo or a silicide.", "In all 26 whole reactions that were checked against tabulated enthalpies (of metal halides, carbonyls and RuO₄), all four methods put the way from the gaseous precursor to the film too far uphill, by a mean 1.6 to 1.9 eV a molecule (47% to 57% of the mean size). Their spread doesn't show this error, and how it's shared among the steps is unknown.", "That check is of clean faces. Among spectators only two values were checked, water's binding among O on Ru and CO's barrier to burning among O on Rh (with 0.44 of a layer, against the measured 0.5), and the mean absolute error was 0.18 eV (20% of the mean size) in rev-vdW-DF2, 0.33 (37%) in r²SCAN+rVV10, 0.18 (21%) in optB88-vdW and 0.27 (30%) in RPBE. These are too few for a pass.", "A lower arrangement may exist. A fragment that is no step's reactant has seldom had such a start.", "Of 161 random states and tops on covered faces, a search twice as long from another seed found one lower by over 0.1 eV for 29 (18%), by 1.12 eV at most, and only a higher one for 25. It found one for 1 of the 2 that had none.", "In 14 random cases with no spin in the narrower cells, VASP's r²SCAN+rVV10 gave the saddles' heights over their two ends within 0.008 eV of this program's on average (1.0% of their mean size), and 0.04 eV at worst."], "outcome": "The top is a saddle that was converged on DFT's forces, with a negative curvature along its mode. DFT relaxations from its two sides gave the structures before and after it. Those could stop at 0.05 eV/Å, so either may be a shelf and no true minimum.", "top_above_the_reactants_eV": {"covered": {"rev-vdW-DF2": 0.18, "r²SCAN+rVV10": 0.4, "optB88-vdW": 0.01, "RPBE": -0.2, "range": "0.60 eV, 304% of their mean size (0.39 eV without RPBE)"}, "clean": {"rev-vdW-DF2": 0.09, "r²SCAN+rVV10": 0.03, "optB88-vdW": 0.12, "RPBE": 0.14}}, "top_above_the_free_molecule_eV": {"covered": {"rev-vdW-DF2": -1.49, "r²SCAN+rVV10": -1.62, "optB88-vdW": -1.67, "RPBE": -0.28, "range": "1.39 eV, 110% of their mean size (0.18 eV without RPBE)", "signs": "agree"}, "clean": {"rev-vdW-DF2": -1.53, "r²SCAN+rVV10": -1.83, "optB88-vdW": -1.45, "RPBE": -0.42}}, "rise_of_the_top_from_the_clean_face_eV": {"rev-vdW-DF2": 0.04, "r²SCAN+rVV10": 0.21, "optB88-vdW": -0.22, "RPBE": 0.14, "range": "0.43 eV, 282% of their mean size (0.43 eV without RPBE)", "signs": "differ"}, "rates": {"about": "By transition-state theory, at kT/h over the highest in free energy of the top and the two sides, with no tunnelling, diffusion or count of equivalent paths. Where two fragments meet, a constant is per site, and is to be multiplied by both coverages. The adsorbate's atoms vibrate harmonically on a rigid slab, with imaginary modes and those under 50 cm⁻¹ raised to that, which understates the entropy of what is loosely bound. They leave out the layer's own vibrations and the entropy of its arrangements. The products apart have no energy here, so no rise to them is counted.", "°C": [200, 300, 400], "forward": {"rev-vdW-DF2_zero_point_change_to_the_top_eV": -0.04, "rev-vdW-DF2_prefactor_over_the_top_at_300_°C_per_s": "9.2e+13", "log10_rate_constant_per_s": {"rev-vdW-DF2": [12.4, 12.7, 12.9], "r²SCAN+rVV10": [10.0, 10.8, 11.3], "optB88-vdW": [13.0, 13.1, 13.1], "RPBE": [13.0, 13.1, 13.1], "range": [3.0, 2.3, 1.8], "range_without_RPBE": [3.0, 2.3, 1.8]}}, "from_the_gas": {"about": "Of an ideal gas that is trapped at every collision, and then either leaves or takes this step, on 15 sites a nm². It assumes a free way to where the path begins, which may be a ready hole in the layer, so the real chance may be orders of magnitude lower.", "collisions_per_site_and_s_at_10_Pa": [8400.0, 7600.0, 7000.0], "log10_chance_per_collision_if_the_way_in_is_free": {"rev-vdW-DF2": [0.0, 0.0, 0.0], "r²SCAN+rVV10": [0.0, 0.0, 0.0], "optB88-vdW": [0.0, 0.0, 0.0], "RPBE": [-6.5, -6.4, -6.2], "range": [6.5, 6.4, 6.2], "range_without_RPBE": [0.0, 0.0, 0.0]}}}, "in_rev-vdW-DF2": {"apart": {"Al(CH3)2Cl*": "Al to 1 Al and 1 Rh; C to 1 Rh; Cl to 1 Rh; Al to a spectator's F (×2)", "Al(CH3)2*": "no bond to the slab; Al to a spectator's F (×2)"}, "along_the_path": {"before": {"eV_against_the_top_on_the_structures_mesh": -0.18, "parting_Al1–Cl10_Å": 2.37, "bonded": "Cl to 1 Rh; Al to a spectator's F"}, "top": {"eV_against_the_top_on_the_structures_mesh": 0.0, "parting_Al1–Cl10_Å": 2.82, "bonded": "Cl to 1 Al and 1 Rh; Al to a spectator's F"}, "after": {"eV_against_the_top_on_the_structures_mesh": -0.62, "parting_Al1–Cl10_Å": 3.92, "bonded": "Cl to 1 Al and 1 Rh; Al to a spectator's F (×2)"}}, "at_the_top": {"bonds_to_the_slab_Å": {"Cl10–Rh(s)": [2.48], "Cl10–Al(s)": [2.6]}, "own_bonds_Å": {"Al1–C2": 1.94, "Al1–C6": 1.94, "Al1–Cl10": 2.82}, "bader_charge_e": 0.33, "bader_charges_e": {"Al1": 2.32, "C2": -0.74, "C6": -0.73, "Cl10": -0.6}, "work_function_eV": {"the_layer_alone": 6.58, "with_it": 6.04}, "wavenumbers_cm-1": "94i 42 61 86 107 112 139 150 159 164 219 323 576 611 620 689 723 729 1193 1196 1394 1397 1400 1403 2938 2944 3009 3013 3022 3029", "to_the_nearest_spectators_Å": ["Al1–F(l) 1.80", "Al1–F(l) 2.67", "H9–F(l) 2.70"], "structure_Å": "Al1 0.00 0.00 1.95; C2 1.65 -0.05 2.96; H3 2.50 -0.36 2.32; H4 1.58 -0.76 3.80; H5 1.89 0.94 3.38; C6 -1.87 0.13 2.46; H7 -1.99 0.85 3.28; H8 -2.25 -0.84 2.81; H9 -2.52 0.45 1.63; Cl10 -0.03 2.55 0.73; Al(s) 1.97 2.58 -0.91; Rh(s) -0.44 2.45 -1.71; F(l) 0.32 -0.30 0.21; F(l) -0.17 -2.60 1.37; F(l) -4.20 1.46 -0.23"}}, "notes": ["Al(CH3)2Cl* is bound differently on the clean face (Al to 2 Al and 2 Rh; C to 1 Rh; Cl to 1 Al), so the two faces' values are of unlike states.", "Al(CH3)2* is bound differently on the clean face (Al to 2 Al and 2 Rh; C to 1 Rh), so the two faces' values are of unlike states.", "The two faces' tops are bound in unlike ways, so their difference includes a change of path.", "Where a top lies below the reactants or the products, the barrier is only the rise to the higher of those."], "doubts": ["The barrier to getting through the layer from the gas has no estimate here, and may be what limits this step.", "Some of these results are doubtful; see the notes after them."], "notes_on_the_results": {"doubts": ["Al(CH3)2Cl*, with the layer, moves an atom of the slab by about 2.02 Å, so it doesn't simply lie on the face as that was cut.", "In rev-vdW-DF2 4 of 6 starts of Al(CH3)2Cl* didn't stay as they were. The lowest of those moved an atom of the surface by 2.5 Å, 0.58 eV below the given state, which may be short-lived.", "On PET-MAD 15 of 112 starts of Al(CH3)2Cl* broke up, so it may split where it reaches the slab, as most of those starts put it in a ready hole in the layer. Its state is only the lowest that stayed whole.", "Al(CH3)2*, with the layer, moves an atom of the slab by about 2.33 Å, so it doesn't simply lie on the face as that was cut.", "In rev-vdW-DF2 1 of 4 starts of Al(CH3)2* didn't stay as they were. The lowest of those moved an atom of the surface by 2.9 Å, 0.19 eV below the given state, which may be short-lived.", "The top, with the layer, moves an atom of the slab by about 1.73 Å, so it doesn't simply lie on the face as that was cut."]}, "run_times": ["a search for a fragment's layers with the learned potential PET-MAD (84 atoms): 1,673 s on 16 vCPUs (AMD EPYC).", "anneals by molecular dynamics, and relaxations with a learned potential, and not DFT (76 atoms): 103 s on one shared H100.", "relaxations with a learned potential, and not DFT (76 atoms): 1 s on one shared H100.", "rev-vdW-DF2 relaxation of a slab in our DFT code, 5 runs (76 atoms): 71 to 274 s each on 16 vCPUs (AMD EPYC, Intel Xeon).", "rev-vdW-DF2 single point on a slab in our DFT code, with a search for lower electronic states, 4 runs (76 to 86 atoms): 27 to 624 s each on 16 vCPUs (AMD EPYC, Intel Xeon).", "a search for a fragment's poses with the learned potential PET-MAD (74 atoms): 613 s on 16 vCPUs (AMD EPYC).", "a search for a step's saddles with the learned potential PET-MAD, 2 runs (74 to 86 atoms): 274 to 1,411 s each on 16 vCPUs (AMD EPYC).", "a search for a fragment's poses among spectators with the learned potential PET-MAD (86 atoms): 806 s on 16 vCPUs (AMD EPYC).", "rev-vdW-DF2 search for a saddle and its ends in our DFT code, with the learned potential PET-MAD choosing the steps (86 atoms): 2,955 s on 16 vCPUs (Intel Xeon).", "r²SCAN+rVV10 single point on a slab in our DFT code, with a search for lower electronic states, 2 runs (76 to 86 atoms): 99 to 142 s each on 16 vCPUs (AMD EPYC).", "optB88-vdW single point on a slab in our DFT code, with a search for lower electronic states, 2 runs (76 to 86 atoms): 38 to 75 s each on 16 vCPUs (AMD EPYC, Intel Xeon).", "RPBE single point on a slab in our DFT code, with a search for lower electronic states, 2 runs (76 to 86 atoms): 49 to 54 s each on 16 vCPUs (Intel Xeon).", "rev-vdW-DF2 force constants of an adsorbate by finite differences in our DFT code, 2 runs (86 atoms): 473 to 725 s each on 16 vCPUs (Intel Xeon)."]}